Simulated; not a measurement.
{"formula": "Ag9InGa2", "space_group": "P4/mmm", "property": "Bader charges", "method": {"name": "r²SCAN, with Bader's analysis of the density", "program": "our DFT code", "known_error": "In our tests on over 100 crystals, our DFT code's and VASP's mean charges of an element differed by 0.01 e in the median, and by about 0.3 e at most, in perchlorates, where our DFT code's match a calculation with all the electrons."}, "notes": ["Sites are numbered by element in the order of the structure's list, and are given only where an element's atoms differ by 0.05 e or more.", "A Bader charge is not an oxidation state: in a salt it's usually smaller, and in an alloy it also counts how the atoms share the space.", "Our own script averages the atoms' charges, and gives any maximum of the density on a bond between two like atoms of a non-metal or metalloid to those atoms.", "Electrons between the atoms, as in an electride, count as an atom's unless the density has a maximum there."], "structure": {"cell": {"a": 4.1, "c": 12.434}, "sites": [["Ag", "1a", 0, 0, 0], ["Ag", "2e", 0, 0.5, 0.5], ["Ag", "2g", 0, 0, 0.3373], ["Ag", "4i", 0, 0.5, 0.174], ["In", "1c", 0.5, 0.5, 0], ["Ga", "2h", 0.5, 0.5, 0.3362]], "relaxed_in": "r²SCAN", "starting_structure": "a calculated one from the Alexandria database"}, "values": {"mean_charges_e": {"Ag": -0.11, "In": 0.44, "Ga": 0.26}, "charges_of_unlike_sites_e": {"Ag1": -0.16, "Ag2": -0.09, "Ag3": -0.09, "Ag4": -0.11}, "mean_basin_volumes_Å3": {"Ag": 17.7, "In": 18.2, "Ga": 15.7}}, "ground_state": {"method": "r²SCAN", "program": "our DFT code", "energy_above_hull_meV_per_atom": 32, "magnetic_order": "none"}, "run_times": {"this_property": ["Our DFT code, r²SCAN single point with Bader charges (12 atoms, 384 k-points): 30 s on 4 vCPUs (Intel Xeon)."]}}